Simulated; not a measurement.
{"material": "amorphous SiO₂/largely crystalline HfO₂ with an oxide layer of 75% Sn and 25% Lu", "family": "dipole layers between amorphous silica and largely crystalline hafnia", "design": {"dopant": "Lu", "codopant": "Sn", "share": 75}, "added_cations_1e14_per_cm2": {"Lu": 1.81, "Sn": 5.44}, "method": "Learned potentials made this structure. NEP89 quenched the two films, and PET-MAD relaxed them, and then, with every mass set to 25 u, melted the middle of the stack at 5000 K, held it at 3200 K for 4.5 ps, cooled it to 1400 K in 9 ps and then to 100 K, and relaxed it. r²SCAN at 500 eV (PAW, Γ point, dipole correction) then relaxed it for up to 12 steps, towards 0.12 eV/Å. Atoms tagged 0 stayed where the potentials put them, and those tagged 2 moved as one body. The undoped stacks' and crystalline oxides' values were calculated beforehand in the DFT code, with the same PAW files. A threshold shift is the vacuum step of a blank, which is the same stack with a layer of HfO₂, less this stack's.", "check_against_measurements": "This method missed its check: for six elements, differences between mean shifts were 0.32 V off, where 0.25 was allowed and predicting no change gives 0.44. That supports a large change's direction, and not its size. The other quantities are unchecked. No measured shift was compared for Lu. No measured shift was compared for Sn.", "limits": "There is no silicon channel, gate metal or fixed charge, and the layer was put at the interface by hand. The potentials have no explicit long-range electrostatics. PET-MAD's energies favour large dipoles more than r²SCAN's do, so it probably exaggerates differences between layers. The slab's free faces can set its gap. The melt's height is fixed by an assumed volume for each oxide, which the added thickness mostly repeats.", "note": "This is one small glass. Its step scatters from glass to glass by 0.6 to 1.2 V, depending on the layer, so only the mean of many is a prediction. A state's shares are as the DFT code divides it among the atoms, and another division would give other shares.", "zero_of_the_shifts": "The blank only adds HfO₂ to HfO₂, which should shift nothing, yet its vacuum step lies 0.26 ± 0.05 V from that of the stack with no layer, for an unknown cause. So the zero of these shifts is unsure by about that much, and those from the blank were mostly more negative than the measured ones. This layer's mean shift is negative from the blank and positive from the stack with no layer, so the calculation doesn't show which way it moves a threshold.", "threshold_shift_of_all_cells_V": {"mean": -0.09, "standard_error": 0.071, "cells": 122, "mean_from_the_stack_with_no_layer": 0.162}, "r2SCAN": {"vacuum_step_hafnia_less_silica_eV": -1.492, "slab_gap_eV": 2.498, "highest_filled_state_shares": {"Si": 0.0, "O": 0.93, "Hf": 0.02, "Lu": 0.04, "Sn": 0.01}, "lowest_empty_state_shares": {"Si": 0.01, "O": 0.56, "Hf": 0.02, "Lu": 0.01, "Sn": 0.4}, "threshold_shift_V": -0.6, "largest_force_left_eV_per_angstrom": 0.087, "dopants": {"Lu": {"effective_coordination_number": 4.73, "oxygen_bond_angstrom": 2.171, "share_of_its_oxygens_on_Si": 0.22, "share_of_its_oxygens_on_Hf": 0.56}, "Sn": {"effective_coordination_number": 4.9, "oxygen_bond_angstrom": 2.033, "share_of_its_oxygens_on_Si": 0.08, "share_of_its_oxygens_on_Hf": 0.71}}, "Si_O_Si_bridges": 46, "oxygens_on_one_Si": 4, "O_O_bonds": 0}, "structure_from_the_learned_potentials": {"cell_angstrom": [10.5, 10.5, 29.0], "elements": "Si O Si Si Si O O O O Si O O Si O O O O O Si O O Si O O Si Si O Si O Si O O O O Si O O Si O Si O O O Si Si O Si Si Si O Si O O O Si O O O O O O O O Si O O O O O Si O O O Hf Hf Hf Hf Hf Hf O Hf O Hf O O O O O Hf Hf O O O O Hf O O O Hf O O O O O Hf O O O O Hf Hf Hf Hf O O O O O O O O Hf O Hf O O O Hf O O O O Hf O O O O Hf O Hf O O Hf O O O Lu Lu O O Sn O O O Sn O Sn O O Sn Sn O O O Sn O O", "tags": "11110110001110111110001100100110001001000111100100111100011001000011011112122121111121212221122221111212121121221211221111211221112211222222122211111111111111111111111", "positions_angstrom": [[9.545, 8.825, 11.454], [8.758, 10.25, 11.694], [6.032, 7.72, 11.6], [2.376, 7.461, 9.316], [8.864, 7.868, 6.189], [10.275, 2.056, 11.609], [1.698, 6.392, 10.342], [5.533, 2.681, 6.526], [7.373, 4.471, 5.886], [2.384, 2.802, 8.742], [3.509, 5.294, 11.968], [9.311, 4.011, 10.18], [5.061, 5.044, 11.583], [10.433, 10.126, 8.417], [4.691, 10.208, 10.428], [8.752, 1.268, 9.587], [9.258, 8.169, 10.017], [3.262, 1.718, 9.543], [7.988, 7.493, 9.264], [9.747, 3.645, 5.237], [7.304, 3.575, 8.33], [9.928, 2.061, 5.618], [6.13, 6.159, 12.087], [0.629, 9.084, 11.73], [4.35, 5.27, 8.646], [6.373, 3.944, 7.037], [2.594, 8.885, 10.016], [0.784, 9.171, 7.405], [3.167, 4.187, 8.527], [1.96, 5.71, 11.795], [0.996, 4.385, 11.826], [6.188, 0.344, 5.508], [8.029, 0.079, 7.353], [1.421, 7.861, 8.091], [0.176, 3.426, 10.816], [2.064, 2.247, 7.278], [4.922, 0.519, 7.86], [6.109, 2.195, 11.713], [10.311, 8.581, 6.268], [8.949, 4.845, 6.019], [3.718, 6.763, 8.726], [1.507, 6.76, 12.954], [9.451, 7.746, 12.704], [8.518, 4.531, 8.881], [4.679, 0.947, 9.428], [1.906, 10.106, 6.722], [2.13, 1.106, 6.145], [8.913, 1.284, 11.183], [5.07, 1.144, 6.36], [5.334, 5.141, 7.378], [3.636, 9.244, 11.198], [4.443, 7.848, 11.398], [5.766, 1.931, 10.148], [7.886, 5.904, 9.404], [7.746, 10.481, 5.747], [3.649, 1.097, 5.562], [9.071, 6.394, 5.514], [5.187, 4.946, 9.981], [5.523, 3.618, 12.219], [9.815, 1.931, 7.246], [0.899, 1.515, 5.147], [5.576, 1.117, 12.829], [9.45, 4.824, 7.576], [9.256, 0.728, 8.185], [8.181, 7.773, 7.674], [7.981, 8.925, 5.307], [0.106, 0.843, 18.386], [7.724, 2.14, 11.841], [8.751, 1.072, 5.03], [0.558, 8.08, 13.053], [6.727, 8.017, 10.138], [1.042, 3.04, 9.538], [3.735, 8.756, 18.18], [7.027, 9.102, 23.541], [1.896, 8.356, 17.278], [8.777, 6.517, 22.442], [5.274, 1.266, 22.439], [3.62, 5.113, 19.763], [5.275, 6.515, 22.443], [3.269, 7.879, 15.724], [8.984, 2.194, 18.478], [3.589, 0.924, 18.229], [1.796, 2.043, 18.362], [5.189, 1.047, 20.279], [1.774, 10.396, 23.91], [8.753, 6.3, 20.43], [0.03, 5.109, 21.963], [1.757, 5.869, 20.192], [0.026, 9.104, 23.542], [1.775, 6.516, 22.446], [0.022, 10.358, 21.958], [1.845, 0.918, 20.322], [2.759, 4.419, 14.486], [3.524, 10.353, 21.955], [0.026, 3.852, 23.544], [7.027, 2.379, 22.152], [1.773, 2.702, 23.967], [8.486, 3.814, 19.661], [8.575, 7.695, 17.891], [1.32, 6.371, 16.578], [8.821, 9.015, 19.609], [8.777, 7.953, 23.969], [5.534, 3.928, 19.571], [5.275, 10.394, 23.912], [7.046, 10.241, 19.721], [0.027, 7.634, 22.151], [0.339, 3.262, 19.15], [5.036, 2.984, 16.638], [8.774, 10.395, 23.916], [3.529, 10.097, 19.787], [8.777, 1.266, 22.441], [3.526, 9.102, 23.54], [0.029, 10.066, 19.886], [1.775, 7.956, 23.97], [8.876, 3.721, 16.936], [6.87, 8.94, 17.995], [7.028, 10.352, 21.956], [3.525, 7.628, 22.154], [3.159, 1.56, 14.574], [6.987, 1.411, 18.462], [1.769, 10.137, 16.391], [7.081, 5.163, 19.877], [0.025, 2.386, 22.149], [10.029, 5.412, 16.314], [5.361, 9.061, 20.088], [7.026, 7.629, 22.152], [8.772, 5.144, 23.913], [10.211, 10.167, 15.722], [8.801, 1.012, 20.284], [10.231, 8.781, 17.245], [5.276, 2.702, 23.966], [3.522, 5.101, 21.96], [10.357, 5.039, 19.876], [5.242, 6.362, 20.331], [7.023, 5.103, 21.958], [3.525, 2.379, 22.152], [5.274, 5.143, 23.916], [3.524, 3.85, 23.543], [8.777, 2.703, 23.969], [1.773, 1.268, 22.438], [7.149, 1.96, 14.606], [5.276, 7.953, 23.966], [7.026, 3.85, 23.541], [1.775, 5.145, 23.922], [8.762, 6.81, 16.061], [10.224, 4.065, 14.673], [3.126, 9.76, 14.666], [3.214, 5.801, 15.96], [1.627, 8.979, 19.351], [4.017, 6.074, 18.006], [8.952, 2.561, 15.252], [9.883, 6.071, 18.251], [6.562, 8.716, 12.731], [0.15, 1.464, 14.586], [5.089, 1.9, 15.001], [3.178, 3.351, 19.05], [5.338, 7.644, 18.58], [3.116, 9.718, 12.607], [9.001, 1.117, 16.63], [5.1, 2.281, 18.564], [6.878, 10.279, 13.862], [1.472, 3.034, 16.71], [0.824, 8.88, 14.412], [8.596, 9.856, 14.614], [1.602, 2.89, 14.752], [6.935, 6.386, 18.274], [5.298, 10.382, 15.119]]}, "structure_after_r2SCAN": {"cell_angstrom": [10.5, 10.5, 29.0], "elements": "Si O Si Si Si O O O O Si O O Si O O O O O Si O O Si O O Si Si O Si O Si O O O O Si O O Si O Si O O O Si Si O Si Si Si O Si O O O Si O O O O O O O O Si O O O O O Si O O O Hf Hf Hf Hf Hf Hf O Hf O Hf O O O O O Hf Hf O O O O Hf O O O Hf O O O O O Hf O O O O Hf Hf Hf Hf O O O O O O O O Hf O Hf O O O Hf O O O O Hf O O O O Hf O Hf O O Hf O O O Lu Lu O O Sn O O O Sn O Sn O O Sn Sn O O O Sn O O", "tags": "11110110001110111110001100100110001001000111100100111100011001000011011112122121111121212221122221111212121121221211221111211221112211222222122211111111111111111111111", "positions_angstrom": [[9.43, 8.876, 11.528], [8.661, 10.32, 11.84], [5.985, 7.605, 11.562], [2.359, 7.427, 9.312], [8.864, 7.868, 6.189], [10.278, 2.039, 11.634], [1.665, 6.31, 10.273], [5.533, 2.681, 6.526], [7.373, 4.471, 5.886], [2.384, 2.802, 8.742], [3.449, 5.208, 11.942], [9.308, 3.948, 10.159], [5.002, 4.934, 11.574], [10.433, 10.126, 8.417], [4.628, 10.15, 10.404], [8.762, 1.206, 9.618], [9.055, 8.305, 10.081], [3.277, 1.726, 9.543], [7.917, 7.491, 9.253], [9.747, 3.645, 5.237], [7.304, 3.575, 8.33], [9.928, 2.061, 5.618], [6.055, 6.055, 12.089], [0.525, 9.161, 11.73], [4.35, 5.27, 8.646], [6.373, 3.944, 7.037], [2.536, 8.805, 10.101], [0.784, 9.171, 7.405], [3.167, 4.187, 8.527], [1.921, 5.684, 11.749], [0.928, 4.393, 11.848], [6.188, 0.344, 5.508], [8.029, 0.079, 7.353], [1.421, 7.861, 8.091], [0.167, 3.404, 10.83], [2.064, 2.247, 7.278], [4.922, 0.519, 7.86], [6.117, 2.127, 11.708], [10.311, 8.581, 6.268], [8.949, 4.845, 6.019], [3.718, 6.763, 8.726], [1.517, 6.799, 12.86], [9.443, 7.74, 12.724], [8.527, 4.52, 8.88], [4.667, 0.911, 9.429], [1.906, 10.106, 6.722], [2.13, 1.106, 6.145], [8.889, 1.32, 11.213], [5.07, 1.144, 6.36], [5.334, 5.141, 7.378], [3.598, 9.22, 11.245], [4.396, 7.832, 11.52], [5.798, 1.84, 10.143], [7.969, 5.906, 9.444], [7.746, 10.481, 5.747], [3.649, 1.097, 5.562], [9.071, 6.394, 5.514], [5.176, 4.896, 9.974], [5.416, 3.5, 12.21], [9.815, 1.931, 7.246], [0.899, 1.515, 5.147], [5.684, 0.966, 12.771], [9.45, 4.824, 7.576], [9.256, 0.728, 8.185], [8.181, 7.773, 7.674], [7.981, 8.925, 5.307], [0.061, 0.607, 18.506], [7.73, 2.248, 11.819], [8.751, 1.072, 5.03], [0.552, 8.1, 13.008], [6.543, 7.869, 10.034], [1.061, 3.025, 9.572], [3.676, 8.453, 18.363], [6.99, 8.801, 23.697], [1.846, 8.197, 17.372], [8.74, 6.217, 22.598], [5.237, 0.966, 22.596], [3.585, 4.843, 19.908], [5.238, 6.215, 22.599], [3.239, 7.76, 15.819], [8.954, 1.96, 18.6], [3.567, 0.648, 18.384], [1.765, 1.79, 18.486], [5.16, 0.768, 20.436], [1.736, 10.096, 24.067], [8.721, 6.023, 20.586], [-0.007, 4.809, 22.119], [1.728, 5.603, 20.344], [-0.011, 8.804, 23.698], [1.738, 6.216, 22.603], [-0.015, 10.058, 22.114], [1.802, 0.644, 20.469], [2.75, 4.282, 14.6], [3.486, 10.053, 22.112], [-0.011, 3.552, 23.7], [6.99, 2.078, 22.308], [1.736, 2.402, 24.123], [8.461, 3.568, 19.774], [8.547, 7.475, 17.997], [1.323, 6.203, 16.695], [8.812, 8.766, 19.709], [8.74, 7.653, 24.125], [5.504, 3.662, 19.726], [5.238, 10.094, 24.068], [7.022, 9.969, 19.872], [-0.01, 7.334, 22.308], [0.321, 3.025, 19.264], [5.108, 2.68, 16.833], [8.736, 10.095, 24.072], [3.486, 9.822, 19.941], [8.74, 0.966, 22.598], [3.489, 8.802, 23.696], [-0.01, 9.858, 20.039], [1.738, 7.656, 24.126], [8.898, 3.515, 17.065], [6.823, 8.689, 18.139], [6.99, 10.052, 22.112], [3.488, 7.328, 22.31], [3.236, 1.424, 14.726], [6.969, 1.141, 18.627], [1.73, 9.988, 16.494], [7.054, 4.901, 20.033], [-0.012, 2.086, 22.305], [10.034, 5.219, 16.455], [5.326, 8.793, 20.236], [6.989, 7.328, 22.309], [8.735, 4.844, 24.07], [10.178, 9.998, 15.789], [8.778, 0.747, 20.432], [10.176, 8.572, 17.262], [5.238, 2.402, 24.122], [3.485, 4.801, 22.116], [10.328, 4.794, 20.019], [5.201, 6.091, 20.48], [6.986, 4.802, 22.114], [3.488, 2.079, 22.309], [5.236, 4.843, 24.072], [3.487, 3.55, 23.7], [8.74, 2.403, 24.125], [1.736, 0.968, 22.594], [7.165, 1.868, 14.646], [5.239, 7.653, 24.123], [6.989, 3.55, 23.698], [1.738, 4.845, 24.079], [8.722, 6.562, 16.187], [10.244, 3.904, 14.803], [3.081, 9.633, 14.721], [3.239, 5.671, 16.064], [1.553, 8.762, 19.43], [4.005, 5.794, 18.134], [8.972, 2.399, 15.355], [9.871, 5.867, 18.395], [6.707, 8.565, 12.619], [0.176, 1.312, 14.694], [5.174, 1.684, 15.162], [3.154, 3.067, 19.227], [5.306, 7.374, 18.74], [3.069, 9.734, 12.64], [8.979, 0.94, 16.716], [5.076, 2.001, 18.747], [6.92, 10.141, 13.756], [1.512, 2.811, 16.841], [0.849, 8.833, 14.401], [8.569, 9.735, 14.663], [1.634, 2.729, 14.883], [6.924, 6.147, 18.438], [5.36, 10.178, 15.067]]}, "run_times": ["melt and quench of 2 cells with the learned potential PET-MAD, 64 runs (167 atoms): 2,305 to 6,877 s each on 4 vCPUs (AMD EPYC, Intel Xeon).", "r²SCAN relaxation, 128 runs (167 atoms): 154 to 1,148 s each on 16 vCPUs (AMD EPYC, Intel Xeon).", "HSE06 single point, 4 runs (167 atoms): 559 to 958 s each on 16 vCPUs (AMD EPYC, Intel Xeon)."]}